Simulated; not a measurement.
{"formula": "Pb4(CO3)Cl6·H2O", "space_group": "P2_1/m", "property": "lattice thermal conductivity", "of": {"temperature_K": 600}, "method": {"name": "the phonons' Boltzmann equation with three-phonon, four-phonon and isotope scattering, and wave-like tunnelling between branches, on forces from r²SCAN+rVV10", "program": "The DFT code, phono3py 4.13 and FourPhonon 1.3, with our own scripts for the force constants", "known_error": "In our tests near 300 K, some in PBEsol, crystals that were too anharmonic for this method or had imaginary modes came out at 0.3 to 4 times the measured value."}, "notes": ["An element's sites are numbered in the order in which the structure lists them.", "Wavevectors q are in the reciprocal axes of the conventional cell.", "The vibrations are calculated without spin–orbit coupling, which can shift them with such heavy atoms.", "The remaining notes are on the crystal's structure and ground state.", "The gap in r²SCAN+rVV10 is typically 20 to 30% too narrow, by our tests.", "With spin–orbit coupling a gap in r²SCAN+rVV10 is usually too narrow, so it needn't be nearer the real one than the gap without."], "caution": "Some of these results are doubtful; see the notes after them.", "structure": {"cell": {"a": 4.176, "b": 9.162, "c": 16.496, "beta": 91.68}, "sites": [["Pb", "2e", 0.2406, 0.25, 0.4631], ["Pb", "2e", 0.2498, 0.25, 0.9856], ["Pb", "4f", 0.3065, 0.5119, 0.7675], ["H", "4f", 0.258, 0.6667, 0.3976], ["C", "2e", 0.9097, 0.25, 0.7446], ["O", "2e", 0.173, 0.25, 0.7883], ["O", "2e", 0.7466, 0.25, 0.5655], ["O", "4f", 0.2094, 0.6273, 0.2788], ["Cl", "2e", 0.2143, 0.25, 0.2821], ["Cl", "2e", 0.7576, 0.25, 0.1043], ["Cl", "4f", 0.2606, 0.5495, 0.0863], ["Cl", "4f", 0.2666, 0.5296, 0.5869]], "relaxed_in": "r²SCAN+rVV10", "starting_structure": "a measured one from the Crystallography Open Database"}, "values": {"conductivity_W_per_m_K": null}, "ground_state": {"method": "r²SCAN+rVV10", "program": "dft", "energy_above_hull_meV_per_atom": 0, "magnetic_order": "none"}, "notes_on_the_results": {"notes": ["The conductivity isn't settled, since at 600 K the calculated widths of its phonons are on average 78.1% of their frequencies, counting none as over 100%, and we trust this perturbation theory only up to 8%. Without four-phonon scattering, whose calculated rates are unsure once they are so high, the mean width would be 24.0%. The fitted force constants give no imaginary phonon.", "The solution itself came to 0.64 W/(m K), as a mean over directions. That and the figures below may be far off, and count as no values. In our tests, crystals that were too anharmonic mostly came out at 0.4 to 0.9 times their measured conductivities, but CuI at 4 times. The force constants were fitted to the forces in 70 randomly displaced supercells, with Born charges found by perturbation theory with r²SCAN.", "By direction, the solution came to 0.35 W/(m K) along a, 1.06 along b and 0.50 along c, and its principal values are 0.31, 0.55 and 1.06. The lowest lies 25° from a.", "The heat capacity is 1.98 MJ/(m³ K). In displacements as large as classical thermal motion's, the cubic forces are 23% of the harmonic ones. The strongest bonds set that figure, which says little of a loosely held atom. Over all the modes, most of which carry little heat, the phonons' widths are on average 78.1% of their frequencies, and would be 24.0% without four-phonon scattering. Four-phonon collisions make 62% of the scattering of those that carry the heat.", "Half of the heat is carried by phonons below 43 cm⁻¹, and nine tenths below 171, in a spectrum that reaches 3581 and whose widest gap runs from 1619 to 3549. Half is carried by free paths of over 0.25 nm, in modes that hold 0.98% of the heat capacity. Half is carried by phonons that are faster than 1.3 km/s, and half by those that live longer than 0.23 ps. These medians follow whichever modes still carry the heat, so more scattering can raise them. Those figures are of the mean over directions. In the worst one, half of the heat is carried by modes that hold 0.75% of the heat capacity, and the carriers' velocities have a median component that way of 1.00 km/s, and their lifetimes a median of 0.22 ps. In the best, those are 1.9%, 0.75 km/s and 0.09 ps.", "By frequency, in steps of 25 cm⁻¹ from zero, the shares of the heat are 37, 16, 21, 7, 4, 3, 3, 1, 3 and 2%, with 4% above 250. By branch, counted from the lowest at each wavevector, the first 6 carry 3, 13, 1, 17, 5 and 1%, and the other 96 together 59%.", "These are the 8 modes with the largest shares of the heat on this mesh of 165 wavevectors, each with its number of equivalent wavevectors, its frequency, speed and lifetime, and their joint share: branch 4 at q = (1/11, 0, 0), ×2, 23 cm⁻¹, 2.9 km/s, 1.8 ps, 12.1%; branch 2 at q = (0, 0, 1/3), ×2, 10 cm⁻¹, 1.4 km/s, 7.2 ps, 10.3%; branch 5 at q = (0, 0, 1/3), ×2, 22 cm⁻¹, 2.8 km/s, 0.66 ps, 4.0%; branch 1 at q = (1/11, 0, 0), ×2, 11 cm⁻¹, 1.5 km/s, 1.1 ps, 2.0%; branch 4 at q = (1/11, 0, −1/3), ×2, 23 cm⁻¹, 1.1 km/s, 2.4 ps, 1.4%; branch 4 at q = (1/11, 0, 1/3), ×2, 23 cm⁻¹, 1.2 km/s, 1.9 ps, 1.3%; branch 2 at q = (0, 1/5, 0), ×2, 15 cm⁻¹, 1.8 km/s, 0.43 ps, 1.1%; branch 14 at q = (2/11, 0, 0), ×2, 51 cm⁻¹, 1.9 km/s, 0.50 ps, 1.0%. The modes nearest Γ also stand for the longer waves that the mesh misses, so their shares, and those of the lowest frequencies, depend on the mesh. The four-phonon rates are sampled at random, so the lifetime and share of a mode that is scattered mostly that way can be far off.", "It would be 13% higher without four-phonon scattering, the same with one isotope of each element, and the same by relaxation times, which treat every collision as resisting the flow. Tunnelling between modes gives 97% of it, or 0.62 W/(m K), which is left out of the shares of the heat above. In grains of 100 nm, whose walls scatter every phonon, it is 0.64 W/(m K), or 100% as much. That includes 0.62 W/(m K) of tunnelling, which was calculated again with the walls' scattering added to the modes' widths. Of the heat in those grains, tunnelling aside, half is carried below 45 cm⁻¹ and nine tenths below 173, and the lowest three branches carry 16%. With tunnelling, the conductivity within such a grain is 0.35 W/(m K) along a, 1.06 along b and 0.50 along c. Tunnelling isn't calculated again for the mean values without four-phonon scattering and with one isotope of each element, but is held at 0.62 W/(m K).", "By the fitted force constants, the lowest optical mode at Γ is 12 cm⁻¹, moving the atoms mostly along b, with 81% of its kinetic energy on Pb (45% on Pb3 and 28% on Pb1) and 11% on Cl; and the lowest mode of the waves that double the cell, at q = (0, 0, 1/2), is 7 cm⁻¹, moving the atoms mostly along b, with 76% of its kinetic energy on Pb (39% on Pb3 and 24% on Pb2) and 17% on Cl. Under 40 cm⁻¹ the fit can be off by tens of cm⁻¹, and can hide a weak instability. A mode can be low because its atoms are heavy, so these shares needn't show which atom is held most loosely.", "At 600 K its phonons are strongly damped. Heat then also shifts their frequencies, which is left out, and can change the value by a third or more. The widths and the four-phonon share may be too high, and the conductivity too low, since the crystal has stiff bonds, with phonons up to 3581 cm⁻¹, and where such bonds swing, as in a molecular ion, this method can overstate four-phonon scattering. Hydrogen's zero-point motion is large, and its effect on the force constants is left out. In our test, r²SCAN gave LiH 1.5 times its measured conductivity, and NaH 3 times a pressed pellet's.", "Its harmonic spectrum, by frozen waves, leaves it unsettled whether any mode is imaginary. The lowest came out at 5i cm⁻¹ at q = (0, 0, 1/2)."]}, "run_times": {"this_property": ["Drawing of randomly displaced supercells: 4 s on 4 vCPUs (AMD EPYC).", "r²SCAN+rVV10 single point, 74 runs: from 11 s (136 atoms, 1 k-point) to 59 s (170 atoms, 4 k-points) on 16 vCPUs (AMD EPYC), summing to 26 min.", "r²SCAN DFPT permittivity and Born charges with their ground state (34 atoms, 16 k-points, further k-points of its own for the field's response): 37 s on 16 vCPUs (AMD EPYC).", "phono3py and FourPhonon, phonon Boltzmann transport with three-phonon scattering and randomly sampled four-phonon processes, after a fit of force constants to given forces (34 atoms, 165 three-phonon q-points): 13 min on 16 vCPUs (AMD EPYC).", "Together these used 11 vCPU-hours."]}}